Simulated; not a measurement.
{"step": "Mo((CH3)3CN)(N(CH3)2)* → Mo(N(CH3)2)* + (CH3)3CN*", "face": "Mo₃Si(110)", "about": "Part of a network of reactions for the thermal atomic layer deposition of Mo3Si on itself. The slab was cut from the crystal at rev-vdW-DF2's lattice (a = 4.891 Å), and is 6.7 Å thick, with its lowest 44% of atoms held and Si outermost. In rev-vdW-DF2 it had the lowest surface energy of 15 endings of 5 low-index faces that aren't polar, each in its smallest cell, at chemical potentials midway between those of the film's equilibria with its two neighbouring solids. In rev-vdW-DF2's tests of this slab with Cl, CO and an adatom, a finer k-mesh than the energies' moved an energy of adsorption by up to 0.008 eV (0.5%), a wider cell (where the site was the same) by 0.005 eV (0.3%), and more held layers by 0.05 eV (3.1%), where the percentages are of those energies' mean size.", "method": "Plane-wave PAW DFT in our DFT code. rev-vdW-DF2 made the structures and vibrations, from starts that learned potentials proposed, and r²SCAN+rVV10, optB88-vdW and RPBE are single points on those structures. optB88-vdW is close kin to rev-vdW-DF2, so their agreement shows little, and RPBE has no dispersion, so it binds large fragments too weakly. A star marks what is adsorbed. Each fragment is alone in its cell on a clean face, where a film that grows is crowded and rough. Energies are electronic, with no zero-point energy unless they say so. The slab is Mo48Si24, with its lowest 32 atoms held, in a cell of 1.35 nm² by 25 Å, with a dipole correction. Its k-mesh is 2×2 shifted for structures and 3×3 shifted for energies, which are extrapolated from a Gaussian smearing of 0.2 eV. Each energy had a search for lower electronic states. rev-vdW-DF2's also tested for a magnet, and the other methods have spin only where it found one. Wavenumbers are with the slab held still, so by the reduced mass the stretch of a bond to one of its atoms is too low, by up to about half where that atom is much the lighter. Reactants and products are each at their lowest found, and apart, from runs that aren't among those timed here. Atoms count as bonded within 1.22 times the sum of their covalent radii plus 0.1 Å, and hollows of different stacking aren't told apart.", "search": "The learned potential PET-MAD began 18 scans and 40 guesses with the bonds half made, and refined the lowest, which it also tried at 24 other places. Another learned potential climbed from 32 copies of the lowest tops. DFT tried 3 of the lowest paths, and a lower one may exist. Moves between sites and conformers are taken to be faster than the step. One calculator jumped between all these structures, which is the likely cause of any warning on its trajectory's energy.", "known_errors": ["Against 15 barriers of small molecules on Ru, Rh, Ir and NiAl, derived from measurements (three are those of functionals that match molecular beams, one of them RPBE), the mean absolute error was 0.41 eV (46% of the mean size) in rev-vdW-DF2, 0.50 (55%) in r²SCAN+rVV10, 0.35 (39%) in optB88-vdW and 0.16 (18%) in RPBE. On average rev-vdW-DF2 put the 7 from the gas 0.56 eV (77%) too low, the 5 splittings on the surface 0.29 eV (31%) too low and the 3 recombinations 0.28 eV (22%) too high. In rev-vdW-DF2, 29 differences between them of over 0.2 eV (0.87 on average) were 58% off, and 86% had the right sign. So rev-vdW-DF2 missed our pass mark (0.2 eV and 25%, with differences under 50% off and 85% right in sign). RPBE met it. Trends between faces are barely tested. No measured case had a halogen, a precursor or a large ligand, or was on Mo or a silicide.", "In all 26 whole reactions that were checked against tabulated enthalpies (of metal halides, carbonyls and RuO₄), all four methods put the way from the gaseous precursor to the film too far uphill, by a mean 1.6 to 1.9 eV a molecule (47% to 57% of the mean size). Their spread doesn't show this error, and how it's shared among the steps is unknown.", "A random 162 steps were searched again on PET-MAD alone, about three times as hard and from another seed. In rev-vdW-DF2 its top was over 0.1 eV lower (about 14% of a typical barrier) in 24, and that much higher in 11. Only 10 of the lower ones were converged saddles that lead to the products, and those were at most 0.5 eV lower.", "As a test of the program alone, VASP made r²SCAN+rVV10 single points on the same structures for 1099 steps of smaller fragments without spin. Its barriers differed from our DFT code's by a mean 0.004 eV (0.6% of their mean size), and by at most 0.03."], "outcome": "The top is a saddle that was converged on DFT's forces, with a negative curvature along its mode. DFT relaxations from its two sides gave the structures before and after it. Those could stop at 0.05 eV/Å, so either may be a shelf and no true minimum.", "top_above_the_reactants_eV": {"rev-vdW-DF2": 1.06, "r²SCAN+rVV10": 1.07, "optB88-vdW": 1.06, "RPBE": 1.13, "range": "0.07 eV, 6% of their mean size (0.01 eV without RPBE)"}, "reaction_energy_eV": {"rev-vdW-DF2": 0.29, "r²SCAN+rVV10": 0.37, "optB88-vdW": 0.33, "RPBE": 0.4, "range": "0.11 eV, 32% of their mean size (0.08 eV without RPBE)", "signs": "agree"}, "rates": {"about": "By transition-state theory, at kT/h over the highest in free energy of the top and the two sides, with no tunnelling, diffusion or count of equivalent paths. Where two fragments meet, a constant is per site, and is to be multiplied by both coverages. The adsorbate's atoms vibrate harmonically on a rigid slab, with imaginary modes and those under 50 cm⁻¹ raised to that, which understates the entropy of what is loosely bound.", "°C": [200, 300, 400], "forward": {"rev-vdW-DF2_zero_point_change_to_the_top_eV": -0.06, "rev-vdW-DF2_prefactor_over_the_top_at_300_°C_per_s": "2.2e+13", "log10_rate_constant_per_s": {"rev-vdW-DF2": [2.7, 4.6, 6.0], "r²SCAN+rVV10": [2.6, 4.5, 5.8], "optB88-vdW": [2.7, 4.6, 5.9], "RPBE": [2.0, 4.0, 5.4], "range": [0.7, 0.6, 0.6], "range_without_RPBE": [0.1, 0.1, 0.2]}}, "backward": {"rev-vdW-DF2_zero_point_change_to_the_top_eV": -0.06, "rev-vdW-DF2_prefactor_over_the_top_at_300_°C_per_s": "2.5e+13", "log10_rate_constant_per_s": {"rev-vdW-DF2": [5.9, 7.2, 8.2], "r²SCAN+rVV10": [6.5, 7.7, 8.6], "optB88-vdW": [6.2, 7.5, 8.4], "RPBE": [6.2, 7.5, 8.4], "range": [0.6, 0.5, 0.4], "range_without_RPBE": [0.6, 0.5, 0.4]}}}, "in_rev-vdW-DF2": {"apart": {"Mo((CH3)3CN)(N(CH3)2)*": "Mo to 3 Mo and 3 Si; N to 1 Si (×2)", "Mo(N(CH3)2)*": "Mo to 3 Mo and 3 Si; N to 1 Si", "(CH3)3CN*": "N to 2 Mo and 1 Si"}, "along_the_path": {"before": {"eV_against_the_top_on_the_structures_mesh": -0.93, "parting_Mo1–N15_Å": 2.12, "bonded": "Mo to 3 Mo and 2 Si; N to 1 Mo and 1 Si"}, "top": {"eV_against_the_top_on_the_structures_mesh": 0.0, "parting_Mo1–N15_Å": 2.92, "bonded": "Mo to 3 Mo and 2 Si; N to 2 Mo and 1 Si"}, "after": {"eV_against_the_top_on_the_structures_mesh": -0.07, "parting_Mo1–N15_Å": 3.44, "bonded": "Mo to 3 Mo and 2 Si; N to 2 Mo and 1 Si"}}, "at_the_top": {"bonds_to_the_slab_Å": {"Mo1–Si(s)": [2.52, 2.55], "Mo1–Mo(s)": [2.6, 2.76, 3.07], "N15–Si(s)": [1.77], "N15–Mo(s)": [2.24, 2.39]}, "own_bonds_Å": {"C2–C6": 1.53, "C6–C7": 1.53, "C6–C11": 1.53, "C6–N15": 1.5, "Mo1–N20": 1.97, "C16–N20": 1.45, "N20–C21": 1.46}, "bader_charge_e": -0.88, "bader_charges_e": {"Mo1": 0.68, "C2": 0.02, "C6": 0.34, "C7": 0.01, "C11": 0.01, "N15": -1.53, "C16": 0.34, "N20": -1.04, "C21": 0.31}, "work_function_eV": {"clean": 4.7, "with_it": 3.71}, "d_band_centre_of_the_bonded_atoms_when_clean_eV": -0.34, "largest_move_of_a_slab_atom_Å": 0.2, "wavenumbers_cm-1": "75i 44 54 66 82 84 99 122 155 158 167 198 205 229 266 270 279 307 328 335 343 379 457 484 527 581 772 891 896 906 920 925 1003 1007 1018 1040 1089 1134 1145 1195 1203 1215 1337 1344 1370 1376 1395 1397 1403 1409 1415 1418 1420 1434 1438 1440 1441 2862 2867 2883 2910 2911 2915 2925 2939 2962 2980 2982 2996 3002 3005 3012", "structure_Å": "Mo1 0.00 0.00 1.02; C2 -1.34 2.29 3.21; H3 -1.30 2.40 4.31; H4 -2.34 2.61 2.86; H5 -1.22 1.22 2.98; C6 -0.24 3.12 2.54; C7 -0.45 4.60 2.87; H8 0.31 5.22 2.36; H9 -0.36 4.77 3.95; H10 -1.45 4.94 2.54; C11 1.13 2.68 3.07; H12 1.17 2.83 4.16; H13 1.94 3.26 2.61; H14 1.32 1.61 2.86; N15 -0.31 2.91 1.05; C16 1.81 -1.66 3.05; H17 1.96 -1.42 4.12; H18 1.77 -2.76 2.95; H19 2.67 -1.28 2.48; N20 0.58 -1.06 2.58; C21 -0.57 -1.49 3.38; H22 -0.45 -1.17 4.43; H23 -1.51 -1.05 2.99; H24 -0.69 -2.59 3.34; Mo(s) 0.40 -0.92 -1.55; Mo(s) -1.63 0.52 -1.52; Mo(s) 0.82 1.88 -0.58; Si(s) 2.36 -0.14 0.08; Si(s) -1.65 -1.63 0.05; Mo(s) -0.01 4.70 -0.48; Si(s) -1.74 2.64 0.04"}}, "run_times": ["a search for a fragment's poses with the learned potential PET-MAD (96 atoms): 826 s on 16 vCPUs (AMD EPYC).", "a search for a step's saddles with the learned potential PET-MAD (96 atoms): 1,390 s on 16 vCPUs (Intel Xeon).", "rev-vdW-DF2 search for a saddle and its ends in our DFT code, with the learned potential PET-MAD choosing the steps, 2 runs (96 atoms): 1,105 to 1,457 s each on 16 vCPUs (AMD EPYC, Intel Xeon).", "rev-vdW-DF2 relaxation of a slab in our DFT code (72 atoms): 31 s on 16 vCPUs (AMD EPYC).", "rev-vdW-DF2 single point on a slab in our DFT code, with a search for lower electronic states, 3 runs (72 to 96 atoms): 15 to 272 s each on 16 vCPUs (AMD EPYC).", "r²SCAN+rVV10 single point on a slab in our DFT code, with a search for lower electronic states, 2 runs (72 to 96 atoms): 108 to 183 s each on 16 vCPUs (AMD EPYC).", "optB88-vdW single point on a slab in our DFT code, with a search for lower electronic states, 2 runs (72 to 96 atoms): 43 to 52 s each on 16 vCPUs (AMD EPYC).", "RPBE single point on a slab in our DFT code, with a search for lower electronic states, 2 runs (72 to 96 atoms): 35 to 70 s each on 16 vCPUs (AMD EPYC, Intel Xeon).", "searches for saddles and their ends with a learned potential, and not DFT (96 atoms): 21 s on one shared H100.", "rev-vdW-DF2 force constants of an adsorbate by finite differences in our DFT code, 4 runs (96 atoms): 653 to 2,232 s each on 16 vCPUs (AMD EPYC, Intel Xeon)."]}